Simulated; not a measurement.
{"formula": "BiCuTeO6", "space_group": "Pc", "property": "magnetic moments under pressure", "method": {"name": "r²SCAN, from cells of slightly less and more volume with the shape and atoms relaxed, at 0 K", "program": "dft", "known_error": "In our tests of r²SCAN on three strongly magnetic metals, the net moment's fall with pressure was within 12% of the measured one in two of them, but three times too small in YFe₂, and in 29 crystals whose d ln m/d ln V was 1 or more, another meta-GGA found no magnetic order in half, and typically differed by a factor of two in the rest."}, "notes": ["The values leave out spin–orbit coupling.", "The remaining notes are on the crystal's structure and ground state.", "r²SCAN binds monovalent Cu in oxides too weakly against divalent Cu and the metal, by about 0.1 eV for each Cu atom in our test against measurement. So it makes Cu₂O unstable against CuO and Cu, though the real one is stable.", "Without a U, r²SCAN can turn an insulating oxide or halide with moments into a metal.", "r²SCAN can give a metal moments that are too large, or that the real one lacks, and can choose the wrong order."], "caution": "Some of these results are doubtful; see the notes after them.", "structure": {"cell": {"a": 4.823, "b": 4.824, "c": 10.575, "beta": 114.39}, "sites": [["Bi", "2a", 0, 0.2235, 0], ["Cu", "2a", 0.342, 0.2692, 0.3327], ["Te", "2a", 0.6585, 0.2712, 0.6655], ["O", "2a", 0.3272, 0.1029, 0.5012], ["O", "2a", 0.3728, 0.4473, 0.1739], ["O", "2a", 0.5987, 0.0654, 0.8116], ["O", "2a", 0.6883, 0.4628, 0.5114], ["O", "2a", 0.94, 0.0098, 0.1675], ["O", "2a", 0.9894, 0.4625, 0.8138]], "relaxed_in": "r²SCAN", "starting_structure": "a calculated one from the Alexandria database"}, "values": {"log_moment_slope_with_log_volume": 1.45, "hydrostatic_bulk_modulus_GPa": 137}, "ground_state": {"method": "r²SCAN", "program": "dft", "energy_above_hull_meV_per_atom": 99, "magnetic_order": "antiferromagnetic"}, "notes_on_the_results": {"notes": ["With 2% less and more volume (steps of 0.02 in ln V), and the shape and atoms relaxed, in the same magnetic order, the pressure changes by +2.92 and −2.55 GPa, which is a bulk modulus of 137 GPa. Each 1% of volume changes a by 0.44%, b by 0.47% and c by 0.11%, and the angles too.", "The integral of the spin density's size, which is 0.16 μB per atom, changes by −2.96% when squeezed and by +2.85% when stretched, so d ln m/d ln V is 1.45.", "In this method a strain lowers the structure's energy, so it is mechanically unstable, and these results are for it with its symmetry kept.", "The remaining notes are on the crystal's structure and ground state.", "The crystal's relaxation began in space group P4_2nm with 18 atoms in the primitive cell, and didn't keep that symmetry."]}, "run_times": {"this_property": ["r²SCAN relaxation in a fixed cell, 7 runs (36 atoms, 192 k-points, spin-polarised): from 4.5 min (3 steps) to 10 min (6 steps) on 16 vCPUs (Intel Xeon), summing to 53 min."]}}